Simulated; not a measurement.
{"formula": "K2PdTeSe", "space_group": "Imm2", "property": "relaxed structure and formation energy", "method": {"name": "r²SCAN+rVV10", "program": "dft"}, "notes": ["A learned potential took the relaxation's first steps, and DFT finished it. No distortion of lower symmetry was looked for, except any that an order of spins or orbitals brings, so the crystal may be unstable against one.", "The values with spin–orbit coupling rest on a further run, with no atom moved. All the others leave it out.", "The hull is built from a list of measured and predicted phases of these elements, in the same method. Most of those were relaxed by a learned potential and then loosely by DFT, which in a few left the potential's cell as it was.", "In our tests the cohesive energies of 22 transition metals missed by 0.4 eV per atom on average, and a compound carries its elements' errors in proportion.", "Our list of phases has no other structure of this formula, so none was compared.", "Without spin–orbit coupling, a narrow gap in r²SCAN+rVV10 of a compound of Sb, Te, Hg or Tl can be too wide as well as too narrow.", "With spin–orbit coupling a gap in r²SCAN+rVV10 is usually too narrow, so it needn't be nearer the real one than the gap without."], "values": {"formation_energy_eV_per_atom": -0.976, "energy_above_hull_meV_per_atom": 14, "cohesive_energy_eV_per_atom": 3.28, "band_gap_eV": 0.9, "gap_is_direct": false, "least_direct_gap_eV": 1.42, "density_g_per_cm3": 4.45, "volume_Å3_per_atom": 29.22, "magnetic_order": "none", "formation_energy_with_spin_orbit_eV_per_atom": -0.971, "band_gap_with_spin_orbit_eV": 0.77, "least_direct_gap_with_spin_orbit_eV": 1.33, "dimensions_of_bonding": 3, "is_polar": true, "nearest_neighbours_Å": {"Pd–Se": 2.52, "Pd–Te": 2.63, "K–Se": 3.39}, "neighbours": {"K": "3 Se (2 at 3.39 and 1 at 3.52 Å) and 3 Te (1 at 3.39 and 2 at 3.54 Å)", "Pd": "2 Se at 2.52 Å and 2 Te at 2.63 Å [PdSe₂Te₂ square, angles 83 to 100°]", "Te": "2 Pd at 2.63 Å (95° apart) and 6 K (2 at 3.39 and 4 at 3.54 Å)", "Se": "2 Pd at 2.52 Å (100° apart) and 6 K (4 at 3.39 and 2 at 3.52 Å)"}, "shortest_distances_of_other_pairs_Å": {"K–Pd": 3.58, "K–K": 3.87, "Pd–Pd": 3.87}, "lowest_mixture_of_other_formulas": [{"formula": "K2PdSe2", "space_group": "Immm", "share_of_atoms": 0.5, "formation_energy_eV_per_atom": -1.051, "structure_is_from": "the Materials Project"}, {"formula": "K2PdTe2", "space_group": "Immm", "share_of_atoms": 0.5, "formation_energy_eV_per_atom": -0.928, "structure_is_from": "the Materials Project"}], "energy_above_that_mixture_meV_per_atom": 14}, "structure": {"cell": {"a": 3.868, "b": 9.914, "c": 7.62}, "sites": [["K", "4d", 0, 0.1971, 0], ["Pd", "2a", 0, 0, 0.4733], ["Te", "2b", 0, 0.5, 0.2066], ["Se", "2b", 0, 0.5, 0.7603]], "relaxed_in": "r²SCAN+rVV10", "before_relaxation": {"source": "a calculated one from the Open Quantum Materials Database", "space_group": "Imm2", "cell": {"a": 3.945, "b": 10.181, "c": 7.634}, "sites": [["K", "4d", 0, 0.1991, 0], ["Pd", "2a", 0, 0, 0.474], ["Te", "2b", 0, 0.5, 0.2061], ["Se", "2b", 0, 0.5, 0.7627]]}}, "notes_on_the_results": {"notes": ["Through its 2 Te and 2 Se, Pd shares edges with 2 Pd. That count leaves out K.", "The formation energy is relative to bcc K, fcc Pd (ferromagnetic in r²SCAN+rVV10, unlike the real metal; the moments lower that metal by about 10 meV per Pd atom), trigonal Te and trigonal Se.", "No moments survive from a start with parallel spins.", "The band gap is indirect, from a point near k = (0.05, 0, 0) to a point near k = (0.27, 0, 0.5). The least direct gap lies at a point near k = (0.25, 0, 0.51). Here k is in the reciprocal axes of the conventional cell."], "on_the_method": {"known_error": "On compounds with a large volume per atom in our tests, it missed measured formation enthalpies by 0.06 eV per atom and volumes by 1.7% on average. Its competing phases and elements may have used any of our builds. Put on one zero, their energies agreed within 0.13 meV per atom in nine of ten, but about one magnetic run in fifty ended in another state."}}, "run_times": {"relaxation_and_ground_state": ["The learned potential PET-MAD, first guess at the structure, which DFT may not use (5 atoms): 13 s on 4 vCPUs (AMD EPYC).", "r²SCAN+rVV10 single point, 3 runs (5 atoms): from 7 s (45 k-points) to 20 s (288 k-points) on 4 vCPUs (Intel Xeon), summing to 41 s.", "r²SCAN+rVV10 relaxation (5 atoms, 72 k-points, 6 steps): 7 s on 4 vCPUs (AMD EPYC).", "r²SCAN+rVV10 single point with band energies, 4 runs (5 atoms, 72 k-points): from 5 s (bands at 17 k-points) to 34 s (bands at 44 k-points) on 4 vCPUs (Intel Xeon), summing to 60 s.", "r²SCAN+rVV10+SOC single point with band energies (5 atoms, 45 k-points, bands at 14 k-points): 10 s on 4 vCPUs (Intel Xeon).", "r²SCAN+rVV10+SOC single point with band energies (5 atoms, 45 k-points, with a search for the band edges over many further k-points): 15 s on 16 vCPUs (AMD EPYC).", "Together these used 13 vCPU-minutes."]}}